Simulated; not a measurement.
{"formula": "AgGaSnS4", "space_group": "I-4", "property": "effective masses", "method": {"name": "r²SCAN+rVV10 without spin–orbit coupling or phonons, as the bare bands' conductivity masses, averaged over each edge's carriers at 300 K", "program": "The DFT code and BoltzTraP2 26.3.1", "known_error": "In our tests against HSE06 with spin–orbit coupling, r²SCAN's mean masses were 8% off for the electrons of 12 semiconductors and 13% off for the holes of nine, which were mostly too light."}, "notes": ["A carrier's mass is the harmonic mean over directions.", "The distance to the next band is the least at one k-point, among the states within 0.1 eV of the edge.", "Spin–orbit coupling splits a degenerate valence top, and can make the holes' density-of-states mass lighter.", "The remaining notes are on the crystal's structure and ground state.", "r²SCAN+rVV10 puts Cu's and Ag's filled d levels too high, so such a compound's gap is typically 0.6 to 1.1 eV too narrow, and can close."], "values": {"electron_mass_mₑ": 0.27, "electron_masses_by_direction_mₑ": {"in the ab plane": 0.25, "along c": 0.32}, "electron_density_of_states_mass_mₑ": 0.26, "effective_density_of_conduction_states_at_300_K_per_cm3": 3.3e+18, "conduction_bottom_at": "Γ", "distance_to_the_next_conduction_band_eV": 1.58, "hole_mass_mₑ": 2.1, "hole_masses_by_direction_mₑ": {"in the ab plane": 1.9, "along c": 2.6}, "hole_density_of_states_mass_mₑ": 9.3, "effective_density_of_valence_states_at_300_K_per_cm3": 7.1e+20, "valence_top_at": "Γ", "distance_to_the_next_valence_band_eV": 0.0}, "structure": {"cell": {"a": 5.702, "c": 10.171}, "sites": [["Ag", "2a", 0, 0, 0], ["Ga", "2c", 0, 0.5, 0.25], ["Sn", "2b", 0, 0, 0.5], ["S", "8g", 0.2381, 0.2434, 0.3591]], "relaxed_in": "r²SCAN+rVV10", "starting_structure": "a calculated one, made by putting other elements into a structure from the Materials Project or the Crystallography Open Database and relaxing it with the learned potential PET-OMat"}, "ground_state": {"method": "r²SCAN+rVV10", "program": "dft", "energy_above_hull_meV_per_atom": 37, "magnetic_order": "none"}, "notes_on_the_results": {"notes": ["Two bands meet at the valence top."]}, "run_times": {"this_property": ["r²SCAN+rVV10 single point with band energies, 2 runs (7 atoms, 4×4×4 k-mesh): 6 s (bands at 1 k-point) and 12 s (bands at 48 k-points) on 4 vCPUs (AMD EPYC).", "r²SCAN+rVV10 single point with band energies, 5 runs (7 atoms, 4×4×4 k-mesh): from 9 s to 14 s (both of those: bands at 320 k-points) on 16 vCPUs (AMD EPYC), summing to 61 s.", "BoltzTraP2, band interpolation and Boltzmann transport (7 atoms, 4 bands, 701 irreducible k-points): 25 s on 4 vCPUs (AMD EPYC).", "Together these used 19 vCPU-minutes."]}}